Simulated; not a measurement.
{"formula": "Li4SrN2", "space_group": "I4_1/amd", "property": "lattice thermal conductivity", "of": {"temperature_K": 600}, "method": {"name": "the phonons' Boltzmann equation with three-phonon, four-phonon and isotope scattering, and wave-like tunnelling between branches, on forces from r²SCAN", "program": "The DFT code, phono3py 4.13 and FourPhonon 1.3, with our own scripts for the force constants", "known_error": "In our test of r²SCAN near 300 K on 7 crystals with such strongly damped phonons, it was typically a factor of 1.4 from the measured value, and mostly too low."}, "notes": ["The crystal is taken as perfectly ordered, and any mixing of its elements on one kind of site, as in a solid solution, would usually lower the conductivity, and greatly if their masses differ widely.", "The conductivity is a mean over directions, for the perfect lattice as it is at 0 K, whether or not that survives to this temperature.", "The force constants were fitted to the forces in 72 randomly displaced supercells, with Born charges found by perturbation theory with r²SCAN.", "The strongest bonds set the cubic forces' share, which says little of a loosely held atom.", "The carriers' medians are weighted by the heat that each mode carries, and that of the free path needn't be the product of the other two. These medians follow whichever modes still carry the heat, so more scattering can raise them.", "The carriers' speed along a direction is only its part that way, and the figures that name no direction are of the mean.", "Branches are counted from the lowest at each wavevector.", "The phonons' mesh has 486 wavevectors, and a listed mode's share of the heat is that of all its equivalent wavevectors together. The modes nearest Γ also stand for the longer waves that the mesh misses, so their shares, and those of the lowest frequencies, depend on the mesh.", "Tunnelling between branches is in the conductivity, and is left out of the shares of the heat and of the medians.", "The grains' walls are taken to scatter every phonon. The values by axis within one grain have the bulk crystal's tunnelling.", "Wavevectors q are in the reciprocal axes of the conventional cell.", "The remaining notes are on the crystal's structure and ground state.", "The gap in r²SCAN is typically 20 to 30% too narrow, by our tests."], "caution": "Some of these results are doubtful; see the notes after them.", "structure": {"origin_choice": 2, "cell": {"a": 3.797, "c": 26.859}, "sites": [["Li", "8e", 0, 0.25, 0.3029], ["Li", "8e", 0, 0.25, 0.7711], ["Sr", "4a", 0, 0.75, 0.125], ["N", "8e", 0, 0.25, 0.0567]], "relaxed_in": "r²SCAN", "starting_structure": "a calculated one from the Materials Project"}, "values": {"conductivity_W_per_m_K": 4.0, "conductivity_by_axis_W_per_m_K": {"a": 5.2, "b": 5.2, "c": 1.8}, "isotopically_pure_conductivity_W_per_m_K": 4.1, "conductivity_in_100_nm_grains_W_per_m_K": 3.6, "conductivity_by_axis_within_one_100_nm_grain_W_per_m_K": {"a": 4.8, "b": 4.8, "c": 1.4}, "frequency_below_which_heat_is_carried_in_100_nm_grains_cm-1": {"50%": 159, "90%": 438}, "percent_of_heat_by_the_lowest_three_branches_in_100_nm_grains": 37, "lattice_thermal_diffusivity_mm2_per_s": 1.5, "isochoric_heat_capacity_MJ_per_m3_K": 2.78, "heat_carriers": {"median_free_path_nm": 6.2, "median_speed_km_per_s": 3.3, "median_lifetime_ps": 1.3, "percent_of_heat_capacity_that_carries_half_the_heat": 2.9}, "heat_carriers_along_the_best_direction": {"median_speed_km_per_s": 3.1, "median_lifetime_ps": 1.2, "percent_of_heat_capacity_that_carries_half_the_heat": 1.9}, "heat_carriers_along_the_worst_direction": {"median_speed_km_per_s": 3.0, "median_lifetime_ps": 8.4, "percent_of_heat_capacity_that_carries_half_the_heat": 0.11}, "frequency_below_which_heat_is_carried_cm-1": {"50%": 147, "90%": 430}, "percent_of_heat_by_frequency_cm-1": {"0 to 50": 18, "50 to 100": 25, "100 to 150": 9, "150 to 200": 12, "200 to 250": 13, "250 to 300": 3, "300 to 350": 6, "350 to 400": 4, "400 to 450": 5, "450 to 500": 2, "over 500": 4}, "percent_of_heat_by_branch": {"1": 19, "2": 15, "3": 10, "4": 3, "5": 3, "6": 1, "7 to 42": 51}, "modes_that_carry_the_most_heat": [{"branch": 2, "at": "q = (1/9, 0, 1/3)", "equivalent_wavevectors": 8, "frequency_cm-1": 39, "speed_km_per_s": 4.2, "lifetime_ps": 8.4, "percent_of_heat": 3.2}, {"branch": 1, "at": "q = (1/9, 0, 1/3)", "equivalent_wavevectors": 8, "frequency_cm-1": 27, "speed_km_per_s": 2.3, "lifetime_ps": 22, "percent_of_heat": 2.5}, {"branch": 3, "at": "q = (1/9, 0, 1/3)", "equivalent_wavevectors": 8, "frequency_cm-1": 65, "speed_km_per_s": 4.8, "lifetime_ps": 4.3, "percent_of_heat": 2.1}, {"branch": 1, "at": "q = (1/9, 0, 0)", "equivalent_wavevectors": 4, "frequency_cm-1": 24, "speed_km_per_s": 2.3, "lifetime_ps": 26, "percent_of_heat": 1.8}, {"branch": 2, "at": "q = (1/9, 0, 0)", "equivalent_wavevectors": 4, "frequency_cm-1": 30, "speed_km_per_s": 3.2, "lifetime_ps": 13, "percent_of_heat": 1.7}, {"branch": 3, "at": "q = (1/9, 0, 0)", "equivalent_wavevectors": 4, "frequency_cm-1": 64, "speed_km_per_s": 5.4, "lifetime_ps": 4.4, "percent_of_heat": 1.6}, {"branch": 3, "at": "q = (0, 0, 1/3)", "equivalent_wavevectors": 2, "frequency_cm-1": 30, "speed_km_per_s": 7.1, "lifetime_ps": 17, "percent_of_heat": 1.5}, {"branch": 1, "at": "q = (0, 0, 1/3)", "equivalent_wavevectors": 2, "frequency_cm-1": 13, "speed_km_per_s": 3.0, "lifetime_ps": 96, "percent_of_heat": 1.5}], "heat_capacity_weighted_anharmonic_linewidth_percent_of_frequency": 5.5, "cubic_forces_at_classical_thermal_displacements_percent_of_harmonic": 25, "four_phonon_percent_of_heat_carrying_phonons_scattering": 13, "tunnelling_percent_of_conductivity": 18}, "ground_state": {"method": "r²SCAN", "program": "dft", "energy_above_hull_meV_per_atom": 0, "magnetic_order": "none"}, "notes_on_the_results": {"notes": ["The conductivity would be 14% higher without four-phonon scattering, and unchanged in the relaxation-time approximation.", "Our own correction for the longest sound waves, which phono3py's mesh samples poorly, gives 4% of the conductivity.", "Tunnelling isn't calculated again for the mean values without four-phonon scattering, with one isotope of each element and in grains, but is held at 0.72 W/(m K).", "By the fitted force constants, the lowest optical mode at Γ is 71 cm⁻¹, moving the atoms mostly perpendicular to c, with 88% of its kinetic energy on Sr; and the lowest mode of the waves that double the cell, at the zone-boundary point q = (0, 0, 1), is 32 cm⁻¹, moving the atoms mostly perpendicular to c, with 69% of its kinetic energy on Sr, 16% on N and 15% on Li. Under 40 cm⁻¹ the fit can be off by tens of cm⁻¹, and can hide a weak instability.", "At 600 K its phonons are strongly damped. Heat then also shifts their frequencies, which is left out, and can change the value by a third or more.", "A separate calculation of its harmonic spectrum, by frozen waves, found no imaginary mode at its own wavevectors."]}, "run_times": {"this_property": ["Drawing of randomly displaced supercells: 1 s on 4 vCPUs (Intel Xeon).", "r²SCAN single point, 76 runs: from 7 s (42 atoms, 12 k-points) to 19 s (70 atoms, 12 k-points) on 16 vCPUs, summing to 15 min.", "r²SCAN DFPT permittivity and Born charges with their ground state (14 atoms, 81 k-points, further k-points of its own for the field's response): 14 s on 16 vCPUs (AMD EPYC).", "phono3py and FourPhonon, phonon Boltzmann transport with three-phonon scattering and randomly sampled four-phonon processes, after a fit of force constants to given forces (14 atoms, 486 three-phonon q-points): 3.5 min on 16 vCPUs (Intel Xeon).", "Together these used 5.0 vCPU-hours."]}}